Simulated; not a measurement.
{"formula": "Ni(CH3O2N2)2·2H2O", "space_group": "C2/c", "property": "electric field gradients and quadrupole couplings", "method": {"name": "r²SCAN+U+rVV10 (U = 2.4 eV on Ni)", "program": "our DFT code", "known_error": "In our tests on 74 crystals, none a known magnet or with a U, 83 quadrupole couplings lay typically 10% from the measured ones, but small ones can be far off, and in four salts with nearly degenerate d orbitals Fe's Mössbauer splittings were mostly 1.6 to 3 times too large."}, "notes": ["The gradients are for atoms at rest. Vzz is the tensor's principal value of largest size. A coupling is the size of eQVzz/h, for the isotope's tabulated quadrupole moment Q (Stone, IAEA, INDC(NDS)-0833, 2021). A site's number counts its element's sites in the structure's order.", "The gradient at Ni is less sure than the known error says. In our repeats of gradients over 0.3 × 10²¹ V/m² that passed our other checks, our DFT code's and VASP's sizes differed by over a quarter at 17 of 48 sites of Ni and 12 of 44 of Ir, against 4% of all others.", "The gradients are those of the magnetic state, whose order, uneven filling of the orbitals or slight distortion can give a site a gradient or an asymmetry that the structure's symmetry forbids. Where it makes a site's atoms differ, the largest is given. An NQR line leaves out the hyperfine field of that order, which would split it.", "Our tests had no ²H, and no ¹⁴N in a molecule. Where water or a CH₃, NH₃ or NH₄ group turns, a measured coupling is an average, and can be far smaller.", "The remaining notes are on the crystal's structure and ground state.", "In our tests on oxides of divalent Mn or Ni, the gap in r²SCAN with a U was mostly too narrow, by up to 1.8 eV.", "r²SCAN+U+rVV10 can choose the wrong magnetic order, or give one to a crystal that really has none."], "caution": "Some of these results are doubtful; see the notes after them.", "values": {"sites": {"Ni": {"Vzz_1e21_V_per_m2": -3.39, "asymmetry": 0.76, "isotope": "61Ni", "quadrupole_coupling_size_MHz": 13.3, "highest_NQR_line_MHz": 7.24}, "C": {"Vzz_1e21_V_per_m2": 2.79, "asymmetry": 0.13}, "O1": {"Vzz_1e21_V_per_m2": -10.3, "asymmetry": 0.94, "isotope": "17O", "quadrupole_coupling_size_MHz": 6.37, "highest_NQR_line_MHz": 1.7}, "O2": {"Vzz_1e21_V_per_m2": 12.1, "asymmetry": 0.73, "isotope": "17O", "quadrupole_coupling_size_MHz": 7.49, "highest_NQR_line_MHz": 2.07}, "O3": {"Vzz_1e21_V_per_m2": 11.5, "asymmetry": 0.59, "isotope": "17O", "quadrupole_coupling_size_MHz": 7.13, "highest_NQR_line_MHz": 2.02}, "N1": {"Vzz_1e21_V_per_m2": 9.31, "asymmetry": 0.99, "isotope": "14N", "quadrupole_coupling_size_MHz": 4.6, "highest_NQR_line_MHz": 4.58}, "N2": {"Vzz_1e21_V_per_m2": -11.5, "asymmetry": 0.64, "Vzz_axis": "at 80° to the line to its nearest atom, an H", "isotope": "14N", "quadrupole_coupling_size_MHz": 5.7, "highest_NQR_line_MHz": 5.18}, "H1": {"Vzz_1e21_V_per_m2": 3.03, "asymmetry": 0.1, "isotope": "2H", "quadrupole_coupling_size_MHz": 0.21, "highest_NQR_line_MHz": 0.163}, "H2": {"Vzz_1e21_V_per_m2": 2.8, "asymmetry": 0.11, "isotope": "2H", "quadrupole_coupling_size_MHz": 0.194, "highest_NQR_line_MHz": 0.151}, "H3": {"Vzz_1e21_V_per_m2": 3.38, "asymmetry": 0.13, "isotope": "2H", "quadrupole_coupling_size_MHz": 0.234, "highest_NQR_line_MHz": 0.183}, "H4": {"Vzz_1e21_V_per_m2": 2.85, "asymmetry": 0.16, "isotope": "2H", "quadrupole_coupling_size_MHz": 0.197, "highest_NQR_line_MHz": 0.156}, "H5": {"Vzz_1e21_V_per_m2": 3.04, "asymmetry": 0.24, "isotope": "2H", "quadrupole_coupling_size_MHz": 0.21, "highest_NQR_line_MHz": 0.17}}}, "structure": {"cell": {"a": 11.631, "b": 6.724, "c": 10.286, "beta": 110.17}, "sites": [["Ni", "4a", 0, 0, 0], ["C", "8f", 0.2486, 0.0248, 0.0347], ["O", "8f", 0.053, 0.2651, 0.6112], ["O", "8f", 0.146, 0.4895, 0.975], ["O", "8f", 0.1494, 0.026, 0.4407], ["N", "8f", 0.1286, 0.1493, 0.1647], ["N", "8f", 0.2438, 0.0966, 0.157], ["H", "8f", 0.023, 0.3417, 0.9024], ["H", "8f", 0.0962, 0.3451, 0.5608], ["H", "8f", 0.1199, 0.3002, 0.1564], ["H", "8f", 0.1292, 0.1069, 0.2609], ["H", "8f", 0.1806, 0.3339, 0.7769]], "relaxed_in": "r²SCAN+U+rVV10 (U = 2.4 eV on Ni)", "starting_structure": "a calculated one from the Materials Project"}, "ground_state": {"method": "r²SCAN+U+rVV10", "program": "our DFT code", "energy_above_hull_meV_per_atom": 93, "magnetic_order": "antiferromagnetic", "kind_of_order_is_decided_in_this_method": false}, "notes_on_the_results": {"notes": ["By Löwdin's projections, N1's p orbital along the axis of Vzz holds 1.06 electrons, and the two across it 1.53 each on average; N2's p orbital along the axis of Vzz holds 1.70 electrons, and the two across it 1.16 each on average. These counts move charge from anions to cations, so they compare only between sites with like neighbours, and to about 0.03 electron. In our tests such counts followed large changes of a gradient, but not always those of about 10%.", "Where the asymmetry is near 1, Vzz's sign and axis say little.", "The remaining notes are on the crystal's structure and ground state.", "The magnetic order is undecided, since the lowest states are too close to rank with confidence.", "The gap depends on the order: in r²SCAN+U+rVV10 and on the same k-points, another state, with a net moment of 2.0 μB per formula unit, has a gap that is 0.14 eV narrower."]}, "run_times": {"this_property": ["Our DFT code, r²SCAN+U+rVV10 single point with electric field gradients (46 atoms, 108 k-points, spin-polarised): 87 s on 16 vCPUs (AMD EPYC).", "Our DFT code, r²SCAN+U+rVV10 single point (46 atoms, 108 k-points, spin-polarised): 70 s on 16 vCPUs (AMD EPYC).", "Together these used 42 vCPU-minutes."]}}